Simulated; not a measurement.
{"formula": "C2H4N8O6", "space_group": "P-1", "property": "band gap under pressure", "method": {"name": "r²SCAN+rVV10, from cells of slightly less and more volume with the shape and atoms relaxed, at 0 K", "program": "dft", "known_error": "In our tests of r²SCAN on nine mostly stiff crystals without moments, the gap's dE/d ln V was on average 1.0 eV from the measured one and its dE/dP 7 meV per GPa, though a soft crystal's error per GPa can be many times that."}, "notes": ["Its molecules, chains or layers are only weakly bound to one another, so the modulus, and any slope per GPa, is rough.", "The remaining notes are on the crystal's structure and ground state.", "In a crystal of molecules, the gap in r²SCAN+rVV10 was typically 35 to 45% narrower than by G₀W₀ in our tests."], "caution": "Some of these results are doubtful; see the notes after them.", "values": {"gap_slope_with_pressure_meV_per_GPa": -57.0, "gap_slope_with_log_volume_eV": 0.85, "least_direct_gap_slope_with_log_volume_eV": 1.09, "hydrostatic_bulk_modulus_GPa": 14.9}, "structure": {"cell": {"a": 6.906, "b": 7.288, "c": 8.984, "alpha": 103.6, "beta": 92.27, "gamma": 109.36}, "sites": [["C", "2i", 0.0272, 0.0447, 0.2178], ["C", "2i", 0.1861, 0.2223, 0.3211], ["H", "2i", 0.2363, 0.7371, 0.0878], ["H", "2i", 0.2479, 0.544, 0.9475], ["H", "2i", 0.2558, 0.7655, 0.9109], ["H", "2i", 0.4612, 0.7545, 0.0153], ["O", "2i", 0.0551, 0.8025, 0.4992], ["O", "2i", 0.122, 0.4658, 0.2233], ["O", "2i", 0.208, 0.4779, 0.5442], ["O", "2i", 0.4078, 0.1857, 0.5077], ["O", "2i", 0.4358, 0.4642, 0.2239], ["O", "2i", 0.461, 0.1113, 0.2675], ["N", "2i", 0.032, 0.8581, 0.1917], ["N", "2i", 0.103, 0.3079, 0.4716], ["N", "2i", 0.1487, 0.9524, 0.8467], ["N", "2i", 0.1479, 0.2571, 0.8919], ["N", "2i", 0.2585, 0.4031, 0.2491], ["N", "2i", 0.2553, 0.1442, 0.9152], ["N", "2i", 0.3012, 0.6996, 0.9895], ["N", "2i", 0.3713, 0.1687, 0.3715]], "relaxed_in": "r²SCAN+rVV10", "starting_structure": "a measured one from the Crystallography Open Database"}, "ground_state": {"method": "r²SCAN+rVV10", "program": "dft", "energy_above_hull_meV_per_atom": 665, "band_gap_eV": 3.2, "magnetic_order": "none"}, "notes_on_the_results": {"notes": ["With 2% less and more volume (steps of 0.02 in ln V), and the shape and atoms relaxed, the pressure changes by +0.32 and −0.27 GPa, which is a bulk modulus of 14.9 GPa. Each 1% of volume changes a by 0.36%, b by 0.21% and c by 0.53%, and the angles too.", "The r²SCAN+rVV10 gap changes by −17 meV when squeezed and by +17 meV when stretched, so dE/d ln V is 0.85 eV and dE/dP is −57.0 meV per GPa.", "The least direct gap changes by −22 meV when squeezed and by +21 meV when stretched, so its dE/d ln V is 1.09 eV and its dE/dP is −73.1 meV per GPa.", "A slope of under 1 eV in the volume is within the method's error, so even its sign is unsure."]}, "run_times": {"this_property": ["r²SCAN+rVV10 relaxation in a fixed cell, 11 runs (40 atoms, 112 k-points): from 26 s (6 steps) to 2.5 min (10 steps) on 16 vCPUs, summing to 17 min.", "r²SCAN+rVV10 single point with band energies, 3 runs (40 atoms, 24 k-points, bands at 78 k-points): 17 to 26 s each on 16 vCPUs (Intel Xeon), summing to 65 s.", "Together these used 4.9 vCPU-hours."]}}